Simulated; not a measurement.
{"formula": "Cu2MgSiS4", "space_group": "I-42m", "property": "surface energy and band edges", "of": {"face": "(0 0 1)", "termination": "half a plane of Cu, with 2 S at 1.27 Å beneath it as cut"}, "method": {"name": "r²SCAN on a slab, with HSE06 for the band edges that are marked so", "program": "dft", "known_error": "In our tests on ten faces, ionisation energies were on average 0.4 eV off in HSE06 and 0.8 in r²SCAN, and up to 1.1 and 1.7 too low (MgO), and seven faces' affinities 0.3 and 0.4 eV off on average, and up to 0.9 and 1.2; the surface energy is untested."}, "notes": ["The cut leaves half of one plane on each side, and a face that ends in a whole plane can have very different values.", "The cut breaks 13.8 Cu–S (2.30 Å) bonds per nm², for the two new faces together.", "The slab is bare and stoichiometric. A learned potential (PET-OMat) chose its cut and starting positions, from which r²SCAN relaxed it, with its middle held. A reconstruction may have been missed.", "The remaining notes are on the crystal's structure and ground state.", "r²SCAN puts Cu's and Ag's filled d levels too high, so such a compound's gap is typically 0.6 to 1.1 eV too narrow, and can close."], "structure": {"cell": {"a": 5.391, "c": 10.228}, "sites": [["Cu", "4d", 0, 0.5, 0.25], ["Mg", "2a", 0, 0, 0], ["Si", "2b", 0, 0, 0.5], ["S", "8i", 0.2249, 0.2249, 0.3742]], "relaxed_in": "r²SCAN", "starting_structure": "a calculated one from the Open Quantum Materials Database", "slab": {"atoms": 32, "thickness_A": 20.5, "surface_cell": {"a": 5.39, "b": 5.39, "gamma": 90.0}}}, "values": {"surface_energy_J_per_m2": 0.44, "ionisation_energy_eV": 4.98, "electron_affinity_eV": 2.86, "ionisation_energy_hse06_eV": 5.63, "electron_affinity_hse06_eV": 2.65, "gap_at_face_eV": 2.12, "tensile_surface_stress_averaged_over_directions_N_per_m": -0.1, "outer_atoms_move_out_from_slab_middle_A": {"Cu": -0.99}}, "ground_state": {"method": "r²SCAN", "program": "dft", "energy_above_hull_meV_per_atom": 3, "magnetic_order": "none"}, "run_times": {"this_property": ["The learned potential PET-OMat, first guess at the structure, which DFT may not use (8 atoms): 8 s on 4 vCPUs (Intel Xeon).", "The learned potential PET-OMat, screening and relaxations of candidate slabs, 3 runs (at most 128 atoms): from 96 s (1 face) to 7.4 min (13 faces) on 16 vCPUs (AMD EPYC), summing to 11 min.", "r²SCAN relaxation in a fixed cell, 6 runs (cell with vacuum): from 11 s (32 atoms, 9 k-points, 2 steps) to 55 s (72 atoms, 6 k-points, 6 steps) on 16 vCPUs (AMD EPYC), summing to 2.8 min.", "r²SCAN single point, 8 runs: from 10 s (8 atoms, 80 k-points) to 42 s (32 atoms, 16 k-points, cell with vacuum) on 4 vCPUs (AMD EPYC), summing to 2.9 min.", "r²SCAN single point, 10 runs: from 10 s (48 atoms, 3 k-points, cell with vacuum) to 5.0 min (96 atoms, 36 k-points, cell with vacuum) on 16 vCPUs, summing to 11 min.", "r²SCAN single point with band energies, 3 runs (cell with vacuum): from 33 s (32 atoms, 16 k-points, bands at 28 k-points) to 2.1 min (72 atoms, 8 k-points, bands at 22 k-points) on 16 vCPUs (AMD EPYC), summing to 3.7 min.", "r²SCAN single point with band energies (8 atoms, 75 k-points, bands at 1 k-point): 7 s on 4 vCPUs (AMD EPYC).", "HSE06 single point with band energies (8 atoms, 75 k-points, bands at 4 k-points): 23 s on 16 vCPUs (AMD EPYC).", "HSE06 single point, 3 runs (cell with vacuum): from 27 s (24 atoms, 9 k-points) to 88 s (48 atoms, 3 k-points) on 16 vCPUs (AMD EPYC), summing to 3.0 min.", "Together these used 8.7 vCPU-hours.", "These runs were for 4 cuts of its faces together."]}}